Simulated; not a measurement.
{"formula": "Hg2O(NO3)", "space_group": "P2_1/c", "property": "electric field gradients and quadrupole couplings", "method": {"name": "r²SCAN+rVV10", "program": "dft", "known_error": "These runs use's own PAW data, which differ from the ground state's."}, "notes": ["The gradients are for atoms at rest. Vzz is the tensor's principal value of largest size. A coupling is the size of eQVzz/h, for the isotope's tabulated quadrupole moment Q (Stone, IAEA, INDC(NDS)-0833, 2021). A site's number counts its element's sites in the structure's order.", "Spin–orbit coupling is left out, which can move the gradients at and beside Hg. In our tests it moved some heavy elements' by next to nothing, and Bi's in Bi₂Se₃ by over half.", "The remaining notes are on the crystal's structure and ground state.", "The gap in r²SCAN+rVV10 is typically 20 to 30% too narrow, by our tests."], "caution": "Some of these results are doubtful; see the notes after them.", "structure": {"cell": {"a": 5.532, "b": 6.649, "c": 11.378, "beta": 101.06}, "sites": [["Hg", "4e", 0.0029, 0.1846, 0.2605], ["Hg", "4e", 0.3249, 0.5179, 0.5564], ["N", "4e", 0.4476, 0.0263, 0.6363], ["O", "4e", 0.0153, 0.5539, 0.6453], ["O", "4e", 0.2396, 0.1041, 0.6024], ["O", "4e", 0.3658, 0.5946, 0.8953], ["O", "4e", 0.4673, 0.6265, 0.2047]], "relaxed_in": "r²SCAN+rVV10", "starting_structure": "a calculated one from the Materials Project"}, "values": {"sites": {"Hg1": {"Vzz_1e21_V_per_m2": -52.9, "asymmetry": 0.23, "Vzz_axis": "towards a neighbouring O", "isotope": "201Hg", "quadrupole_coupling_size_MHz": 495, "highest_NQR_line_MHz": 250}, "Hg2": {"Vzz_1e21_V_per_m2": -51.1, "asymmetry": 0.17, "Vzz_axis": "towards a neighbouring O", "isotope": "201Hg", "quadrupole_coupling_size_MHz": 478, "highest_NQR_line_MHz": 240}, "N": {"Vzz_1e21_V_per_m2": 0.39, "asymmetry": 0.95, "isotope": "14N", "quadrupole_coupling_size_MHz": 0.194, "highest_NQR_line_MHz": 0.191}, "O1": {"Vzz_1e21_V_per_m2": -10.1, "asymmetry": 0.24, "isotope": "17O", "quadrupole_coupling_size_MHz": 6.28, "highest_NQR_line_MHz": 1.86}, "O2": {"Vzz_1e21_V_per_m2": 20.7, "asymmetry": 0.84, "isotope": "17O", "quadrupole_coupling_size_MHz": 12.8, "highest_NQR_line_MHz": 3.48}, "O3": {"Vzz_1e21_V_per_m2": 20.4, "asymmetry": 0.94, "isotope": "17O", "quadrupole_coupling_size_MHz": 12.6, "highest_NQR_line_MHz": 3.38}, "O4": {"Vzz_1e21_V_per_m2": 20.9, "asymmetry": 0.76, "isotope": "17O", "quadrupole_coupling_size_MHz": 12.9, "highest_NQR_line_MHz": 3.56}}}, "ground_state": {"method": "r²SCAN+rVV10", "program": "dft", "energy_above_hull_meV_per_atom": 0, "magnetic_order": "none"}, "notes_on_the_results": {"notes": ["We haven't compared a gradient at Hg1 and Hg2 with measurement, so the known error doesn't cover it.", "Where the asymmetry is near 1, Vzz's sign and axis say little."]}, "run_times": {"this_property": ["r²SCAN+rVV10 single point with electric field gradients (28 atoms, 108 k-points): 51 s on 4 vCPUs (Intel Xeon)."]}}